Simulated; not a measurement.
{"material": "amorphous SiO₂/largely crystalline HfO₂ with an oxide layer of 75% Ti and 25% Ce", "family": "dipole layers between amorphous silica and largely crystalline hafnia", "design": {"dopant": "Ti", "codopant": "Ce", "share": 25}, "added_cations_1e14_per_cm2": {"Ce": 1.81, "Ti": 5.44}, "method": "Learned potentials made this structure. NEP89 quenched the two films, and PET-MAD relaxed them, and then, with every mass set to 25 u, melted the middle of the stack at 5000 K, held it at 3200 K for 4.5 ps, cooled it to 1400 K in 9 ps and then to 100 K, and relaxed it. r²SCAN at 500 eV (PAW, Γ point, dipole correction) then relaxed it for up to 12 steps, towards 0.12 eV/Å. Atoms tagged 0 stayed where the potentials put them, and those tagged 2 moved as one body. The undoped stacks' and crystalline oxides' values were calculated beforehand in the DFT code, with the same PAW files. A threshold shift is the vacuum step of a blank, which is the same stack with a layer of HfO₂, less this stack's.", "check_against_measurements": "This method missed its check: for six elements, differences between mean shifts were 0.32 V off, where 0.25 was allowed and predicting no change gives 0.44. That supports a large change's direction, and not its size. The other quantities are unchecked. No measured shift was compared for Ce. Measured with Ti alone, in other stacks: about +0.25 V for 1 nm of its oxide (Maeng et al., Applied Physics Letters 96, 082905, 2010).", "limits": "There is no silicon channel, gate metal or fixed charge, and the layer was put at the interface by hand. The potentials have no explicit long-range electrostatics. PET-MAD's energies favour large dipoles more than r²SCAN's do, so it probably exaggerates differences between layers. The slab's free faces can set its gap. The melt's height is fixed by an assumed volume for each oxide, which the added thickness mostly repeats.", "note": "This is one small glass. Its step scatters from glass to glass by 0.6 to 1.2 V, depending on the layer, so only the mean of many is a prediction. A state's shares are as the DFT code divides it among the atoms, and another division would give other shares.", "zero_of_the_shifts": "The blank only adds HfO₂ to HfO₂, which should shift nothing, yet its vacuum step lies 0.26 ± 0.05 V from that of the stack with no layer, for an unknown cause. So the zero of these shifts is unsure by about that much, and those from the blank were mostly more negative than the measured ones.", "threshold_shift_of_all_cells_V": {"mean": -0.278, "standard_error": 0.061, "cells": 122, "mean_from_the_stack_with_no_layer": -0.015}, "left_out_of_the_mean_because": "the gap was under 0.2 eV", "r2SCAN": {"vacuum_step_hafnia_less_silica_eV": -0.202, "slab_gap_eV": 0.191, "highest_filled_state_shares": {"O": 0.95, "Si": 0.0, "Hf": 0.05, "Ti": 0.0, "Ce": 0.0}, "lowest_empty_state_shares": {"O": 0.04, "Si": 0.0, "Hf": 0.0, "Ti": 0.0, "Ce": 0.96}, "threshold_shift_V": -1.347, "largest_force_left_eV_per_angstrom": 0.134, "dopants": {"Ce": {"effective_coordination_number": 4.53, "oxygen_bond_angstrom": 2.234, "share_of_its_oxygens_on_Si": 1.0, "share_of_its_oxygens_on_Hf": 0.0}, "Ti": {"effective_coordination_number": 4.16, "oxygen_bond_angstrom": 1.849, "share_of_its_oxygens_on_Si": 0.39, "share_of_its_oxygens_on_Hf": 0.48}}, "Si_O_Si_bridges": 38, "oxygens_on_one_Si": 20, "O_O_bonds": 0}, "structure_from_the_learned_potentials": {"cell_angstrom": [10.5, 10.5, 29.0], "elements": "O O Si O O O O O O O Si O O O Si Si O O Si Si O O Si Si O O Si O Si Si O Si Si Si Si Si O Si Si O Si O Si O O O O O Si O O O O O O Si O O O O O O O Si O O Si O O O O O Hf O O Hf O O O O O Hf Hf Hf O Hf O O O O Hf O O O Hf O O Hf Hf O O O O O O O Hf O O O Hf Hf Hf O O O O O O O O Hf O O O Hf Hf Hf O Hf O Hf O O Hf O O O O Hf Hf Hf O O Ti O Ce Ce O Ti Ti O O O O O O O Ti O Ti O O Ti O O O O", "tags": "010111010010110100001001011111000111000000000101000011110111110111111000211212212211112222212211112211211212211121122121221121121222211211221221111111111111111111111111", "positions_angstrom": [[8.918, 8.432, 8.291], [5.281, 0.55, 10.861], [9.775, 1.052, 7.057], [7.067, 9.354, 9.846], [9.492, 8.856, 10.725], [10.157, 8.854, 15.529], [4.837, 8.443, 7.889], [5.545, 9.165, 12.622], [6.283, 1.078, 8.505], [0.777, 1.049, 6.47], [3.135, 10.311, 14.472], [5.702, 6.305, 5.461], [0.803, 0.248, 10.866], [4.941, 6.602, 9.885], [7.134, 6.383, 6.333], [10.424, 9.706, 11.696], [3.78, 4.45, 5.206], [2.109, 9.531, 5.345], [1.842, 8.138, 6.187], [5.511, 2.351, 7.859], [3.6, 5.67, 14.401], [2.535, 3.349, 7.16], [4.111, 5.93, 5.856], [8.236, 5.121, 10.139], [6.579, 3.515, 7.637], [0.877, 8.61, 12.461], [0.51, 1.422, 9.798], [1.448, 4.291, 12.027], [10.184, 10.022, 16.613], [8.34, 8.33, 9.757], [4.159, 5.885, 7.48], [8.142, 3.76, 7.359], [2.794, 3.078, 8.729], [10.432, 3.765, 11.757], [2.6, 4.941, 11.082], [6.992, 2.875, 16.136], [8.94, 2.442, 6.758], [2.239, 0.499, 6.043], [9.228, 8.556, 6.701], [8.087, 7.658, 5.931], [5.133, 6.892, 8.324], [8.111, 5.044, 6.334], [3.501, 2.99, 5.895], [4.367, 2.756, 8.928], [4.866, 2.257, 6.385], [10.444, 2.689, 10.564], [2.849, 6.98, 5.538], [6.738, 4.768, 10.75], [3.508, 9.333, 8.219], [3.264, 0.193, 7.325], [6.653, 6.576, 7.875], [2.259, 8.384, 7.756], [8.125, 6.745, 10.023], [4.161, 4.58, 11.438], [2.458, 6.553, 11.191], [5.213, 0.256, 12.449], [0.204, 7.961, 6.243], [2.346, 4.374, 9.582], [7.785, 1.184, 10.972], [5.398, 6.731, 12.3], [3.641, 0.202, 12.927], [6.653, 8.866, 15.087], [8.663, 4.085, 8.87], [6.682, 0.458, 10.011], [3.386, 9.367, 9.839], [9.397, 4.906, 11.244], [5.395, 5.612, 11.142], [1.938, 1.794, 9.176], [8.041, 3.475, 15.021], [9.102, 10.183, 6.448], [2.8, 1.732, 5.113], [9.939, 0.973, 8.677], [10.338, 8.015, 23.461], [5.09, 10.444, 20.352], [8.546, 10.486, 20.196], [6.838, 2.767, 23.463], [8.652, 5.195, 20.212], [1.591, 4.06, 23.835], [3.338, 1.292, 22.074], [5.077, 5.255, 20.269], [10.336, 9.266, 21.877], [3.338, 2.766, 23.461], [5.95, 10.056, 16.5], [10.139, 9.266, 19.507], [0.916, 9.925, 17.685], [8.829, 6.28, 18.526], [8.588, 1.621, 23.887], [3.338, 6.542, 22.075], [6.839, 6.542, 22.075], [8.587, 9.31, 23.835], [8.588, 5.429, 22.362], [7.004, 1.268, 15.893], [10.339, 6.544, 22.072], [1.587, 1.619, 23.886], [10.458, 3.489, 19.829], [0.4, 3.784, 15.534], [5.79, 8.516, 17.88], [1.629, 6.088, 18.393], [3.338, 8.016, 23.462], [5.088, 1.62, 23.887], [1.516, 10.155, 20.168], [2.885, 8.659, 14.387], [10.338, 1.293, 22.075], [10.447, 4.798, 18.336], [6.528, 6.119, 14.558], [5.089, 6.87, 23.887], [4.94, 6.662, 18.617], [6.837, 9.265, 21.879], [10.337, 4.017, 21.881], [9.994, 1.015, 15.958], [6.669, 9.266, 19.689], [8.355, 1.348, 18.528], [6.84, 8.014, 23.462], [2.986, 7.604, 18.789], [8.93, 5.892, 16.51], [5.084, 4.06, 23.836], [8.585, 4.062, 23.837], [1.632, 5.097, 20.247], [6.838, 1.292, 22.075], [0.141, 7.421, 18.881], [8.59, 6.869, 23.887], [5.088, 0.179, 22.362], [1.646, 6.576, 16.386], [5.23, 2.83, 19.473], [3.338, 4.016, 21.877], [3.551, 3.777, 19.804], [6.81, 4.012, 19.676], [1.587, 0.18, 22.36], [8.435, 2.717, 20.005], [5.088, 5.43, 22.363], [5.087, 9.31, 23.836], [8.587, 0.181, 22.362], [6.838, 4.015, 21.879], [10.09, 6.024, 13.991], [3.504, 9.292, 19.814], [1.586, 9.31, 23.833], [3.395, 0.226, 18.423], [6.785, 5.693, 18.393], [3.338, 9.264, 21.878], [10.338, 2.766, 23.463], [9.973, 7.947, 13.814], [1.587, 5.43, 22.363], [1.587, 6.869, 23.887], [8.316, 8.007, 19.486], [1.82, 1.029, 18.534], [6.638, 0.323, 18.319], [8.231, 1.556, 13.159], [3.421, 8.312, 11.668], [1.921, 2.53, 19.766], [0.986, 2.076, 15.63], [6.542, 7.8, 13.614], [4.532, 6.714, 16.456], [2.02, 2.111, 17.035], [10.352, 1.692, 18.73], [4.249, 0.004, 15.613], [8.186, 7.855, 13.018], [9.546, 10.293, 12.937], [5.141, 7.919, 20.168], [3.007, 7.047, 15.416], [7.53, 3.086, 17.682], [9.443, 4.817, 15.199], [9.007, 9.897, 17.734], [6.13, 1.273, 13.274], [5.174, 5.337, 15.321], [3.444, 5.056, 18.255], [9.813, 3.03, 13.054], [5.582, 3.667, 15.947], [1.867, 0.784, 14.619]]}, "structure_after_r2SCAN": {"cell_angstrom": [10.5, 10.5, 29.0], "elements": "O O Si O O O O O O O Si O O O Si Si O O Si Si O O Si Si O O Si O Si Si O Si Si Si Si Si O Si Si O Si O Si O O O O O Si O O O O O O Si O O O O O O O Si O O Si O O O O O Hf O O Hf O O O O O Hf Hf Hf O Hf O O O O Hf O O O Hf O O Hf Hf O O O O O O O Hf O O O Hf Hf Hf O O O O O O O O Hf O O O Hf Hf Hf O Hf O Hf O O Hf O O O O Hf Hf Hf O O Ti O Ce Ce O Ti Ti O O O O O O O Ti O Ti O O Ti O O O O", "tags": "010111010010110100001001011111000111000000000101000011110111110111111000211212212211112222212211112211211212211121122121221121121222211211221221111111111111111111111111", "positions_angstrom": [[8.918, 8.432, 8.291], [5.284, 0.418, 10.923], [9.775, 1.052, 7.057], [7.033, 9.322, 9.795], [9.413, 8.848, 10.798], [10.343, 8.42, 15.518], [4.837, 8.443, 7.889], [5.828, 9.007, 12.612], [6.283, 1.078, 8.505], [0.777, 1.049, 6.47], [3.221, 9.816, 14.512], [5.702, 6.305, 5.461], [0.858, 0.082, 10.755], [4.971, 6.567, 9.893], [7.134, 6.383, 6.333], [10.467, 9.638, 11.707], [3.78, 4.45, 5.206], [2.109, 9.531, 5.345], [1.842, 8.138, 6.187], [5.511, 2.351, 7.859], [3.795, 5.144, 14.378], [2.535, 3.349, 7.16], [4.111, 5.93, 5.856], [8.293, 5.143, 10.118], [6.579, 3.515, 7.637], [0.908, 8.513, 12.422], [0.491, 1.362, 9.843], [1.52, 4.133, 11.988], [10.331, 9.502, 16.695], [8.329, 8.334, 9.754], [4.159, 5.885, 7.48], [8.142, 3.76, 7.359], [2.794, 3.078, 8.729], [10.45, 3.787, 11.754], [2.656, 4.852, 11.081], [7.149, 2.348, 16.19], [8.94, 2.442, 6.758], [2.239, 0.499, 6.043], [9.228, 8.556, 6.701], [8.087, 7.658, 5.931], [5.133, 6.892, 8.324], [8.111, 5.044, 6.334], [3.501, 2.99, 5.895], [4.367, 2.756, 8.928], [4.866, 2.257, 6.385], [10.34, 2.486, 10.79], [2.849, 6.98, 5.538], [6.825, 4.741, 10.79], [3.508, 9.333, 8.219], [3.264, 0.193, 7.325], [6.653, 6.576, 7.875], [2.259, 8.384, 7.756], [8.099, 6.75, 10.011], [4.223, 4.464, 11.366], [2.528, 6.454, 11.29], [5.35, 0.057, 12.511], [0.204, 7.961, 6.243], [2.37, 4.406, 9.549], [7.747, 1.177, 10.891], [5.374, 6.626, 12.306], [3.78, -0.169, 13.003], [6.647, 8.421, 15.184], [8.663, 4.085, 8.87], [6.638, 0.41, 9.992], [3.411, 9.308, 9.841], [9.583, 4.98, 11.082], [5.435, 5.528, 11.126], [1.889, 1.856, 9.231], [8.228, 2.88, 15.06], [9.102, 10.183, 6.448], [2.8, 1.732, 5.113], [9.939, 0.973, 8.677], [10.518, 7.417, 23.496], [5.261, 9.836, 20.382], [8.722, 9.88, 20.232], [7.017, 2.169, 23.499], [8.863, 4.592, 20.205], [1.77, 3.462, 23.871], [3.517, 0.694, 22.109], [5.251, 4.673, 20.295], [10.516, 8.668, 21.913], [3.517, 2.167, 23.497], [5.965, 9.594, 16.66], [10.297, 8.648, 19.555], [1.071, 9.362, 17.74], [9.009, 5.669, 18.508], [8.768, 1.023, 23.923], [3.517, 5.944, 22.111], [7.018, 5.944, 22.111], [8.766, 8.712, 23.871], [8.768, 4.831, 22.398], [7.01, 0.751, 15.979], [10.518, 5.946, 22.107], [1.766, 1.021, 23.921], [10.61, 2.924, 19.87], [0.59, 3.235, 15.418], [5.907, 7.976, 17.927], [1.811, 5.504, 18.424], [3.518, 7.418, 23.498], [5.267, 1.021, 23.922], [1.7, 9.568, 20.2], [3.025, 8.172, 14.275], [10.517, 0.695, 22.11], [10.636, 4.196, 18.332], [6.659, 5.721, 14.38], [5.268, 6.271, 23.923], [5.112, 6.081, 18.643], [7.016, 8.667, 21.914], [10.516, 3.418, 21.916], [10.113, 0.532, 16.138], [6.86, 8.672, 19.746], [8.538, 0.777, 18.57], [7.019, 7.416, 23.498], [3.158, 7.013, 18.826], [9.116, 5.264, 16.448], [5.263, 3.462, 23.872], [8.764, 3.464, 23.873], [1.809, 4.527, 20.264], [7.018, 0.694, 22.111], [0.304, 6.829, 18.851], [8.77, 6.271, 23.923], [5.267, -0.419, 22.398], [1.871, 6.01, 16.392], [5.398, 2.258, 19.491], [3.517, 3.418, 21.913], [3.73, 3.211, 19.839], [6.974, 3.432, 19.713], [1.766, -0.418, 22.396], [8.588, 2.126, 20.052], [5.267, 4.832, 22.399], [5.266, 8.712, 23.871], [8.766, -0.417, 22.398], [7.017, 3.416, 21.915], [10.44, 5.678, 14.02], [3.687, 8.69, 19.858], [1.765, 8.712, 23.869], [3.569, -0.372, 18.445], [6.96, 5.12, 18.409], [3.517, 8.666, 21.914], [10.517, 2.168, 23.499], [10.217, 7.552, 13.798], [1.766, 4.832, 22.399], [1.766, 6.271, 23.923], [8.493, 7.391, 19.497], [1.992, 0.444, 18.632], [6.815, -0.233, 18.41], [8.279, 1.556, 13.013], [3.592, 8.188, 11.655], [2.106, 1.953, 19.82], [1.12, 1.522, 15.722], [6.688, 7.518, 13.662], [4.7, 6.208, 16.415], [2.165, 1.547, 17.101], [10.532, 1.106, 18.825], [4.281, -0.504, 15.682], [8.385, 7.617, 13.146], [9.686, 10.454, 12.875], [5.329, 7.308, 20.201], [3.17, 6.514, 15.38], [7.711, 2.534, 17.723], [9.678, 4.308, 15.065], [9.15, 9.295, 17.785], [6.198, 1.144, 13.309], [5.391, 4.888, 15.271], [3.628, 4.483, 18.27], [9.65, 3.327, 13.071], [5.804, 3.241, 15.955], [1.898, 0.21, 14.64]]}, "run_times": ["melt and quench of 2 cells with the learned potential PET-MAD, 64 runs (168 atoms): 2,931 to 5,860 s each on 4 vCPUs (AMD EPYC).", "r²SCAN relaxation, 128 runs (168 atoms): 215 to 11,271 s each on 16 vCPUs (AMD EPYC, Intel Xeon).", "HSE06 single point, 4 runs (168 atoms): 455 to 694 s each on 16 vCPUs (AMD EPYC)."]}